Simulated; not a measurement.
{"formula": "CuInS2", "space_group": "I-42d", "property": "the electronic and static permittivities, Born charges and optical vibrations at Γ", "method": {"name": "the dielectric response, starting from the crystal as relaxed in B3LYP", "program": "our DFT code", "as_run": ["Our DFT code calculated the response to a field and the vibrations at Γ by perturbation theory in B3LYP, for the relaxed crystal. The force constants come from a coarser k-mesh than usual, and are corrected by the change that r²SCAN shows between the two."], "in_general": "Perturbation theory gives the electronic permittivity and, except in most magnets, the Born charges. Where it can't take the ground state's functional, another stands in. Harmonic vibrations give the ions' part. Against measurements, r²SCAN's electronic permittivity was typically 5% off (HSE06's 2%), at worst 31% high or 66% low, and the top frequency 3%. Across 120 crystals, r²SCAN's static permittivity was typically 4% off below 20, and 21% above. Our DFT code gives the electrons' response and force constants. A repeat uses VASP. Our own scripts take slopes where runs give only forces or Berry phases, impose symmetry and sum rules, find the modes, and apply Gonze and Lee's formulas."}, "notes": ["Our DFT code calculated the response to a field and the vibrations at Γ by perturbation theory in B3LYP, for the relaxed crystal. The force constants come from a coarser k-mesh than usual, and are corrected by the change that r²SCAN shows between the two."], "caution": "Some of these results are doubtful; see the notes after them.", "structure": {"cell": {"a": 5.647, "c": 11.36}, "sites": [["Cu", "4a", 0, 0, 0], ["In", "4b", 0, 0, 0.5], ["S", "8d", 0.2319, 0.25, 0.125]], "relaxed_in": "B3LYP", "starting_structure": "a measured one from the Crystallography Open Database"}, "values": {"electronic_permittivity": null, "static_permittivity": null, "refractive_index": null, "birefringence": null, "lowest_optical_vibration_at_Γ_in_cm⁻¹": null, "highest_vibration_at_Γ_without_the_longitudinal_shift_in_cm⁻¹": null, "highest_vibration_at_Γ_with_the_longitudinal_shift_in_cm⁻¹": null}, "notes_on_the_results": {"notes": ["This tool's values are printed only as calculated, and are too unsure to count as results. The response to a field didn't converge with the k-points of our usual mesh, nor with those of a finer one.", "Electronic permittivity ε∞, with the ions held: 6.75 in the plane of a and b and 6.70 along c, with a mean of 6.73. Well below the gap and above the vibrations, the mean gives a refractive index of 2.595, and the birefringence is 0.011, with the lower index for a field along c.", "Born charges in e, as means over directions: Cu +1.06, In +2.91, S −1.99 (principal values −2.69, −1.79 and −1.49).", "Static permittivity, with the ions free and the cell held: 9.99 in the plane of a and b and 10.6 along c, with a mean of 10.2. Of the 3.48 that the ions add to the mean, 1.01 comes from the vibration at 210 cm⁻¹ (kinetic energy 83% S), 0.95 from that at 202 cm⁻¹ (77% S and 14% Cu) and 0.77 from that at 273 cm⁻¹ (78% S and 22% In). The lowest vibration that adds 0.1 or more is at 123 cm⁻¹ (55% Cu and 38% In), and adds 0.16. The polar vibrations' mean frequency, weighted by what each adds and taken over inverse squares, is 217 cm⁻¹. That leaves out those under 123 cm⁻¹, which together add only 0.06.", "Optical vibrations at Γ, without the longitudinal shift, in cm⁻¹: 71* (×2), 78*, 84, 90* (×2), 123* (×2), 149, 202*, 210* (×2), 246, 272, 273* (×2), 303, 304* (×2), 308*, 312. Those marked * are infrared-active. The lowest one's kinetic energy is 75% Cu and 17% In, and the highest one's 100% S. With the field that a long polar wave brings, the highest frequency in any direction is 336 cm⁻¹, and that vibration's kinetic energy is 84% S and 16% In."], "on_the_method": {"caveats": ["This tool's values are printed only as calculated, and are too unsure to count as results."]}}, "run_times": {"this_calculation": ["Our DFT code, B3LYP DFPT Γ-point phonons with their ground state (8 atoms, 32 k-points): 4.8 min on 16 vCPUs (AMD EPYC).", "Our DFT code, r²SCAN DFPT Γ-point phonons with their ground state (8 atoms, 32 k-points): 2.6 min on 4 vCPUs (AMD EPYC).", "Our DFT code, r²SCAN DFPT Γ-point phonons with their ground state (8 atoms, 200 k-points): 2.2 min on 16 vCPUs (AMD EPYC).", "Our DFT code, B3LYP single point (8 atoms, 75 k-points): 34 s on 16 vCPUs (AMD EPYC).", "Our DFT code, B3LYP DFPT permittivity and Born charges with their ground state, 2 runs (8 atoms): 4.8 min (75 k-points) and 15 min (6×6×6 k-mesh) on 32 vCPUs.", "Together these used 13 vCPU-hours."]}}